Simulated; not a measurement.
{"molecule": "MoO2(OH)2", "what": "How dihydroxodioxomolybdenum ionises, takes up an electron and breaks into ions, in the gas", "formula": "H2MoO4", "ligands": {"OH": "hydroxo"}, "about": "Each species is calculated as one molecule in vacuum, in its lowest form found. Molecules are chosen to fill series, and some have never been made.", "series": ["The ions of MO2(OH)2, in the gas", "The ions of MoO2X2, in the gas", "The ions of MoOₙ(OH)2, in the gas", "The ions of MoO2(OH)ₙ, in the gas", "Ions by the loss of O from MO2(OH)2, in the gas", "Ions by the loss of O from MoO2X2, in the gas", "Ions by the loss of O from MoO2(OH)ₙ, in the gas", "Ions by the loss of OH from MO2(OH)2, in the gas", "Ions by the loss of X from MoO2X2, in the gas", "Ions by the loss of OH from MoOₙ(OH)2, in the gas"], "method": {"program": "PySCF 2.15.1, with density fitting. Our own code converges most of its orbitals, by direct minimisation, moves the atoms, and does some of its sums in a faster order.", "structures": "Relaxed in ωB97X-D3(BJ) and def2-TZVP (def2-SVP on C and H past 12 atoms), with core potentials beyond Kr, and with diffuse s and p functions for an anion. Differences of its forces gave the harmonic vibrations. Hirshfeld's charges and spins rest on spherical, spin-restricted Hartree–Fock atoms in their ground configurations, with fractional fillings.", "search": "A neutral's shapes, conformers and spins were searched with the learned potential OrbMol-v2, and then with DFT. Each ion was relaxed in its likely spins, first in def2-SVP, from the neutral's structure, from forms that the potential proposed and, with up to 8 atoms, from stretched and bent ones. It's the lowest form that any start reached, even if its bonds changed. Other isomers weren't searched for, and may lie lower.", "energies": "Differences of single points on those structures, with all electrons and scalar relativity (X2C), in x2c-TZVPPall with diffuse s, p and d functions (on H, x2c-TZVPall with a diffuse s). Each electronic state is the lowest found in ωB97X-D3(BJ), and the other methods start from it. Open shells are unrestricted, and so is a singlet where that was found to lower it. The main method is ωB97M-V, whose VV10 term is added after convergence, and B2GP-PLYP is a double hybrid. Each species has the spin that is lowest in ωB97M-V, unless all three other functionals put another lower. PBE0, and r²SCAN more so, tend to spread a hole or an extra electron too widely, which makes such ions too stable. An anion counts only if it holds its electron, in ωB97M-V and at its own structure, since the energy of one that doesn't depends on the basis.", "CCSD(T)": "On BHandHLYP's determinant of the same state, in x2c-QZVPPall with diffuse s to f functions (on H, x2c-TZVPPall with diffuse s and p). The empty orbitals are cut to the natural ones with fillings over about 10⁻⁴, and MP2 adds the rest. The valence is correlated, with the outer core of groups 1 to 12 and the filled d shell of groups 13 and 14. It isn't extrapolated to a complete basis.", "shared_terms": "Every method's value includes the same spin–orbit shift, from two-component X2C with Boettger's screening, in a split-valence basis, with 30% exact and 70% non-collinear Slater exchange, whose spin part is scaled where a transition metal's spin would otherwise change. In tests that scaling itself lowered a state by up to 0.14 eV (2% of an ionisation energy), and which states had it isn't recorded. The shift can also miss much of a degenerate level's lowering, which matters most in small radicals of heavy metals. Adiabatic values and thresholds are for 0 K, with the same unscaled zero-point energies. Vertical ones have none. An affinity is positive where the anion lies below the neutral.", "neutrals_whose_search_was_refined_in_PBE0-D3(BJ)_in_dft": ["MoO2(OH)2", "MoO2(OH)", "OH"]}, "checks_against_measurements": ["On 24 measured vertical ionisation energies of transition metals' compounds (d⁰ and d¹⁰ halides and oxides, metallocenes and two carbonyls), ωB97M-V is off by a mean of 0.22 eV (2.3%), which passes the limit of 5% that was set beforehand, as do its trends. It had no case like this one, so this counts as unchecked.", "On 23 measured adiabatic ionisation energies of transition metals' compounds (small oxides, carbonyls, Cp compounds and three monofluorides), ωB97M-V is off by a mean of 0.22 eV (2.9%), which passes the limit of 5% that was set beforehand, as do its trends. It had no case like this one, so this counts as unchecked.", "On 36 measured adiabatic electron affinities of transition metals' compounds (mostly oxides and carbonyls, with only two halides), ωB97M-V is off by a mean of 0.20 eV (9.8%), which passes the limit of 12% that was set beforehand, as do its trends. It had no case like this one, so this counts as unchecked.", "On 14 measured vertical detachment energies (two thirds of them of metal halides' closed-shell anions), ωB97M-V is off by a mean of 0.13 eV (2.7%), but that is too few to judge. It gave no value for 1 more. Its mean signed error is -2.0%, and its largest is 0.22 eV. Its differences between related molecules are 17% off, and 5 of the 5 that are clearly not zero have the right sign. The other methods' mean errors are PBE0-D3(BJ) 11.1% on 14, r²SCAN-D4 15.0% on 14, B2GP-PLYP-D3(BJ) 5.4% on 14, CCSD(T) 1.2% on 14.", "On 16 measured thresholds of dissociative ionisation (of halomethanes, three hydrides and three carbonyls), ωB97M-V is off by a mean of 0.25 eV (2.1%), which passes the limit of 3% that was set beforehand, as do its trends. It had no case like this one, so this counts as unchecked.", "Vertical affinities and the other thresholds have no check of their own."], "check_of_the_search": "120 of these molecules, of up to 25 atoms, were drawn at random and calculated again from other starts, with twice the search. Of 63 main-group ones, 59 kept their ionisation energies and adiabatic affinity within 0.05 eV (about 0.5% of an ionisation energy), and in 1 a value changed by over 0.2 eV or only one search found the ion. Of 57 with a transition metal, 54 kept their ionisation energies and adiabatic affinity within 0.05 eV (about 0.5% of an ionisation energy), and in none a value changed by over 0.2 eV or only one search found the ion.", "check_in_a_second_code": "Psi4 1.11 repeated ωB97M-V's single points for 56 small molecules drawn at random, from its own first guess and with no search for the electronic state. Of 99 adiabatic ionisation energies and affinities, 88 agree within 0.02 eV (about 0.2% of an ionisation energy, or 1% of an affinity), and 9 differ by over 0.1 eV. In 8 of those Psi4's total energies are the higher, as they would be if it stopped in a higher state. The median difference is 0.3 meV. ", "doubts": ["Some of these results are doubtful; see the notes after them."], "ionisation": {"vertical_ionisation_energy": {"eV": {"ωB97M-V": 11.47, "PBE0-D3(BJ)": 11.27, "r²SCAN-D4": 11.14, "B2GP-PLYP-D3(BJ)": 11.91, "CCSD(T)": 11.57}, "agreement": "They agree on its sign, and span 0.77 eV (7% of ωB97M-V's).", "of_which_eV": {"spin–orbit": 0.0}}, "adiabatic_ionisation_energy": {"eV": {"ωB97M-V": 10.83, "PBE0-D3(BJ)": 10.72, "r²SCAN-D4": 10.66, "B2GP-PLYP-D3(BJ)": 11.07, "CCSD(T)": 11.01}, "agreement": "They agree on its sign, and span 0.41 eV (4% of ωB97M-V's).", "of_which_eV": {"zero-point": -0.04, "spin–orbit": 0.0}}, "the_ion's_relaxation_from_the_neutral's_structure_in_ωB97M-V_eV": -0.61, "the_orbital_that_is_emptied_in_ωB97M-V": {"percent_on": {"O 2p": 98}, "rms_radius_Å": 1.6, "without_that_electron_it_is_a": "doublet"}}, "attachment": {"vertical_electron_affinity": {"eV": {"ωB97M-V": 0.35, "PBE0-D3(BJ)": 0.31, "r²SCAN-D4": 0.26, "B2GP-PLYP-D3(BJ)": -0.12, "CCSD(T)": 0.06}, "agreement": "They disagree on its sign, and span 0.47 eV (134% of ωB97M-V's).", "of_which_eV": {"spin–orbit": 0.0}}, "adiabatic_electron_affinity": {"eV": {"ωB97M-V": 1.59, "PBE0-D3(BJ)": 1.44, "r²SCAN-D4": 1.29, "B2GP-PLYP-D3(BJ)": 1.26, "CCSD(T)": 1.45}, "agreement": "They agree on its sign, and span 0.33 eV (21% of ωB97M-V's).", "of_which_eV": {"zero-point": 0.02, "spin–orbit": 0.0}}, "anion's_vertical_detachment_energy": {"eV": {"ωB97M-V": 2.67, "PBE0-D3(BJ)": 2.52, "r²SCAN-D4": 2.23, "B2GP-PLYP-D3(BJ)": 2.15, "CCSD(T)": 2.38}, "agreement": "They agree on its sign, and span 0.52 eV (19% of ωB97M-V's).", "of_which_eV": {"spin–orbit": 0.0}}, "the_ion's_relaxation_from_the_neutral's_structure_in_ωB97M-V_eV": -1.22, "the_extra_electron's_orbital_in_the_relaxed_anion_in_ωB97M-V": {"percent_on": {"Mo 4d": 64, "O 2p": 23, "Mo 5s": 5, "beyond the free atoms' filled and partly filled shells": 5}, "rms_radius_Å": 1.5, "without_that_electron_it_is_a": "singlet"}}, "breaking": {"a_threshold_is": "The least energy that an electron has to bring, for two parts at rest in their lowest forms. An ion can appear later than that, since no barrier or rate of breaking is calculated, and attachment happens only at the molecule's resonances, which aren't calculated either. A negative threshold means that the step gives out energy. To break a bond into neutrals or an ion pair, an electron usually has to excite the molecule first, which can take several eV more than the energy given. Only the breaks that are listed were calculated, and another, such as one within a ligand or the loss of H2 or HX, may need less.", "breaks": [{"parts": [{"species": "MoO(OH)2", "name": "dihydroxooxomolybdenum", "spins": {"MoO(OH)2": "triplet", "MoO(OH)2⁺": "doublet", "MoO(OH)2⁻": "doublet"}, "in_ωB97M-V_eV": {"adiabatic ionisation energy": 8.0, "adiabatic electron affinity": 1.28}}, {"species": "O", "name": "oxygen atom", "spins": {"O": "triplet", "O⁺": "quartet", "O⁻": "doublet"}, "in_ωB97M-V_eV": {"adiabatic ionisation energy": 13.79, "adiabatic electron affinity": 1.47}}], "thresholds": [{"bond dissociation energy at 0 K": "MoO2(OH)2 → MoO(OH)2 + O", "eV": {"ωB97M-V": 6.28, "PBE0-D3(BJ)": 6.36, "r²SCAN-D4": 6.87, "B2GP-PLYP-D3(BJ)": 6.82, "CCSD(T)": 6.63}, "agreement": "They agree on its sign, and span 0.59 eV (9% of ωB97M-V's).", "of_which_eV": {"zero-point": -0.15, "spin–orbit": 0.0}}, {"dissociative ionisation": "e⁻ + MoO2(OH)2 → MoO(OH)2⁺ + O + 2 e⁻", "eV": {"ωB97M-V": 14.29, "PBE0-D3(BJ)": 14.31, "r²SCAN-D4": 14.62, "B2GP-PLYP-D3(BJ)": 14.58, "CCSD(T)": 14.53}, "agreement": "They agree on its sign, and span 0.33 eV (2% of ωB97M-V's).", "of_which_eV": {"zero-point": -0.11, "spin–orbit": 0.0}, "dissociation_energy_of_MoO2(OH)2⁺_into_these_in_ωB97M-V_eV": 3.46}, {"dissociative ionisation": "e⁻ + MoO2(OH)2 → MoO(OH)2 + O⁺ + 2 e⁻", "eV": {"ωB97M-V": 20.07, "PBE0-D3(BJ)": 20.19, "r²SCAN-D4": 20.56, "B2GP-PLYP-D3(BJ)": 20.46, "CCSD(T)": 20.13}, "agreement": "They agree on its sign, and span 0.49 eV (2% of ωB97M-V's).", "of_which_eV": {"zero-point": -0.15, "spin–orbit": 0.0}, "dissociation_energy_of_MoO2(OH)2⁺_into_these_in_ωB97M-V_eV": 9.24}, {"dissociative attachment": "e⁻ + MoO2(OH)2 → MoO(OH)2⁻ + O", "eV": {"ωB97M-V": 5.0, "PBE0-D3(BJ)": 5.22, "r²SCAN-D4": 5.72, "B2GP-PLYP-D3(BJ)": 5.55, "CCSD(T)": 5.26}, "agreement": "They agree on its sign, and span 0.72 eV (14% of ωB97M-V's).", "of_which_eV": {"zero-point": -0.16, "spin–orbit": 0.0}, "dissociation_energy_of_MoO2(OH)2⁻_into_these_in_ωB97M-V_eV": 6.59}, {"dissociative attachment": "e⁻ + MoO2(OH)2 → MoO(OH)2 + O⁻", "eV": {"ωB97M-V": 4.81, "PBE0-D3(BJ)": 5.0, "r²SCAN-D4": 5.38, "B2GP-PLYP-D3(BJ)": 5.44, "CCSD(T)": 5.24}, "agreement": "They agree on its sign, and span 0.63 eV (13% of ωB97M-V's).", "of_which_eV": {"zero-point": -0.15, "spin–orbit": 0.0}, "dissociation_energy_of_MoO2(OH)2⁻_into_these_in_ωB97M-V_eV": 6.4}, {"ion pair": "e⁻ + MoO2(OH)2 → MoO(OH)2⁺ + O⁻ + e⁻", "eV": {"ωB97M-V": 12.82, "PBE0-D3(BJ)": 12.94, "r²SCAN-D4": 13.13, "B2GP-PLYP-D3(BJ)": 13.2, "CCSD(T)": 13.14}, "agreement": "They agree on its sign, and span 0.38 eV (3% of ωB97M-V's).", "of_which_eV": {"zero-point": -0.11, "spin–orbit": 0.0}}]}, {"parts": [{"species": "MoO2(OH)", "name": "hydroxodioxomolybdenum", "spins": {"MoO2(OH)": "doublet", "MoO2(OH)⁺": "singlet", "MoO2(OH)⁻": "singlet"}, "in_ωB97M-V_eV": {"adiabatic ionisation energy": 9.05, "adiabatic electron affinity": 1.98}}, {"species": "OH", "name": "hydroxyl radical", "spins": {"OH": "doublet", "OH⁺": "triplet", "OH⁻": "singlet"}, "in_ωB97M-V_eV": {"adiabatic ionisation energy": 12.98, "adiabatic electron affinity": 1.7}}], "thresholds": [{"bond dissociation energy at 0 K": "MoO2(OH)2 → MoO2(OH) + OH", "eV": {"ωB97M-V": 4.53, "PBE0-D3(BJ)": 4.54, "r²SCAN-D4": 4.68, "B2GP-PLYP-D3(BJ)": 4.69, "CCSD(T)": 4.61}, "agreement": "They agree on its sign, and span 0.16 eV (4% of ωB97M-V's).", "of_which_eV": {"zero-point": -0.16, "spin–orbit": 0.0}}, {"dissociative ionisation": "e⁻ + MoO2(OH)2 → MoO2(OH)⁺ + OH + 2 e⁻", "eV": {"ωB97M-V": 13.58, "PBE0-D3(BJ)": 13.52, "r²SCAN-D4": 13.55, "B2GP-PLYP-D3(BJ)": 13.4, "CCSD(T)": 13.53}, "agreement": "They agree on its sign, and span 0.18 eV (1% of ωB97M-V's).", "of_which_eV": {"zero-point": -0.14, "spin–orbit": 0.0}, "dissociation_energy_of_MoO2(OH)2⁺_into_these_in_ωB97M-V_eV": 2.75}, {"dissociative ionisation": "e⁻ + MoO2(OH)2 → MoO2(OH) + OH⁺ + 2 e⁻", "eV": {"ωB97M-V": 17.5, "PBE0-D3(BJ)": 17.49, "r²SCAN-D4": 17.68, "B2GP-PLYP-D3(BJ)": 17.62, "CCSD(T)": 17.53}, "agreement": "They agree on its sign, and span 0.19 eV (1% of ωB97M-V's).", "of_which_eV": {"zero-point": -0.2, "spin–orbit": 0.0}, "dissociation_energy_of_MoO2(OH)2⁺_into_these_in_ωB97M-V_eV": 6.67}, {"dissociative attachment": "e⁻ + MoO2(OH)2 → MoO2(OH)⁻ + OH", "eV": {"ωB97M-V": 2.55, "PBE0-D3(BJ)": 2.78, "r²SCAN-D4": 3.02, "B2GP-PLYP-D3(BJ)": 2.89, "CCSD(T)": 2.65}, "agreement": "They agree on its sign, and span 0.47 eV (18% of ωB97M-V's).", "of_which_eV": {"zero-point": -0.18, "spin–orbit": -0.01}, "dissociation_energy_of_MoO2(OH)2⁻_into_these_in_ωB97M-V_eV": 4.14}, {"dissociative attachment": "e⁻ + MoO2(OH)2 → MoO2(OH) + OH⁻", "eV": {"ωB97M-V": 2.82, "PBE0-D3(BJ)": 2.96, "r²SCAN-D4": 3.07, "B2GP-PLYP-D3(BJ)": 2.95, "CCSD(T)": 2.83}, "agreement": "They agree on its sign, and span 0.25 eV (9% of ωB97M-V's).", "of_which_eV": {"zero-point": -0.15, "spin–orbit": 0.0}, "dissociation_energy_of_MoO2(OH)2⁻_into_these_in_ωB97M-V_eV": 4.41}, {"ion pair": "e⁻ + MoO2(OH)2 → MoO2(OH)⁺ + OH⁻ + e⁻", "eV": {"ωB97M-V": 11.87, "PBE0-D3(BJ)": 11.95, "r²SCAN-D4": 11.94, "B2GP-PLYP-D3(BJ)": 11.66, "CCSD(T)": 11.75}, "agreement": "They agree on its sign, and span 0.29 eV (2% of ωB97M-V's).", "of_which_eV": {"zero-point": -0.14, "spin–orbit": 0.0}}]}], "notes": ["In ωB97M-V the lowest dissociative ionisation here is e⁻ + MoO2(OH)2 → MoO2(OH)⁺ + OH + 2 e⁻, at 13.58 eV. It's the lowest in the other methods too.", "In ωB97M-V the lowest dissociative attachment here is e⁻ + MoO2(OH)2 → MoO2(OH)⁻ + OH, at 2.55 eV. It's the lowest in the other methods too."]}, "structures": [{"species": "MoO2(OH)2", "spin": "singlet", "in_ωB97X-D3(BJ)": {"parts": [{"part": "Mo", "count": 1, "Hirshfeld_charge_e": 1.02}, {"part": "O", "count": 2, "distances_Å": {"Mo–O": 1.67}, "Hirshfeld_charge_e": -0.36}, {"part": "OH", "count": 2, "distances_Å": {"Mo–O": 1.873}, "Hirshfeld_charge_e": -0.15}], "angles_degrees": {"O–Mo–O": [109, 110]}, "zero_point_energy_eV": 0.91, "harmonic_wavenumbers_cm⁻¹": "211 237 244 278 283 316 378 629 647 744 758 1062 1093 3900 3904", "atoms_Å": "Mo 0.000 0.000 0.000; O 0.386 -1.454 -0.726; O 0.455 1.253 -1.007; O -1.848 0.050 0.298; H -2.401 0.808 0.089; O 0.913 0.171 1.627; H 1.342 -0.562 2.076"}}, {"species": "MoO2(OH)2⁺", "spin": "doublet", "⟨S²⟩_in_ωB97M-V": 0.77, "starts_relaxed": {"by the learned potential": 28, "by DFT": 8}, "in_ωB97X-D3(BJ)": {"parts": [{"part": "Mo", "count": 1, "Hirshfeld_charge_e": 1.22, "Hirshfeld_spin": -0.07}, {"part": "O", "count": 1, "distances_Å": {"Mo–O": 1.637}, "Hirshfeld_charge_e": -0.16, "Hirshfeld_spin": 0.18}, {"part": "O", "count": 1, "distances_Å": {"Mo–O": 1.833}, "Hirshfeld_charge_e": -0.07, "Hirshfeld_spin": 0.9}, {"part": "OH", "count": 2, "distances_Å": {"Mo–O": 1.798}, "Hirshfeld_charge_e": 0.01, "Hirshfeld_spin": -0.01}], "angles_degrees": {"O–Mo–O": [101, 110, 111, 112]}, "zero_point_energy_eV": 0.874, "harmonic_wavenumbers_cm⁻¹": "217 226 228 241 257 381 389 507 516 711 853 882 1108 3789 3800", "atoms_Å": "Mo 0.000 0.000 0.000; O 0.038 -1.507 -0.638; O 0.855 0.966 -1.302; O -1.680 0.597 0.229; H -2.591 0.346 0.011; O 0.899 0.102 1.554; H 1.490 -0.434 2.102"}}, {"species": "MoO2(OH)2⁻", "spin": "doublet", "⟨S²⟩_in_ωB97M-V": 0.75, "starts_relaxed": {"by the learned potential": 28, "by DFT": 8}, "in_ωB97X-D3(BJ)": {"parts": [{"part": "Mo", "count": 1, "Hirshfeld_charge_e": 0.71, "Hirshfeld_spin": 0.83}, {"part": "O", "count": 2, "distances_Å": {"Mo–O": 1.718}, "Hirshfeld_charge_e": -0.52, "Hirshfeld_spin": 0.03}, {"part": "OH", "count": 1, "distances_Å": {"Mo–O": 1.987}, "Hirshfeld_charge_e": -0.33, "Hirshfeld_spin": 0.06}, {"part": "OH", "count": 1, "distances_Å": {"Mo–O": 1.966}, "Hirshfeld_charge_e": -0.34, "Hirshfeld_spin": 0.05}], "angles_degrees": {"O–Mo–O": [84, 113, 116]}, "zero_point_energy_eV": 0.893, "harmonic_wavenumbers_cm⁻¹": "181 206 226 228 307 329 438 576 623 776 850 940 990 3827 3905", "atoms_Å": "Mo 0.000 0.000 0.000; O -1.285 -0.840 0.769; O 0.351 -0.467 -1.615; O 1.625 0.119 1.137; H 2.048 -0.726 1.300; O -0.084 1.949 0.247; H 0.656 2.223 0.801"}}], "notes_on_the_results": {"doubts": ["ωB97M-V is 0.42 eV from CCSD(T) for e⁻ + MoO2(OH)2 → MoO(OH)2 + O⁻, so the main value is unsure.", "CCSD(T) is unsure, since its triples move it by 0.84 eV for e⁻ + MoO2(OH)2 → MoO(OH)2 + O⁺ + 2 e⁻ (and over 0.6 eV for 3 more thresholds).", "The singlet of MoO(OH)2 lies too close to its triplet to be sure of its spin.", "In the reference determinant of B2GP-PLYP-D3(BJ), MoO2(OH)2⁺ at the neutral's structure is a mixture of spins (⟨S²⟩ is 0.95, against 0.75 for a pure doublet), which makes B2GP-PLYP-D3(BJ) less sure."]}, "run_times": ["ωB97X-D3(BJ) relaxations of a neutral species, with its vibrations, and its single points in four functionals and with spin–orbit coupling, and its ions at that structure, its Hartree–Fock orbitals and its dipole in small fields, in PySCF, 5 runs (1 to 7 atoms): 21 to 788 s each on 4 vCPUs (AMD EPYC, Intel Xeon).", "CCSD(T) in a quadruple-zeta basis, in PySCF, 18 runs (5 to 7 atoms): 64 to 1,703 s each on 16 vCPUs (AMD EPYC, Intel Xeon).", "search over the ions' shapes, conformers and spins, with the learned potential OrbMol-v2, 3 runs (5 to 7 atoms): 31 to 40 s each on 4 vCPUs (AMD EPYC, Intel Xeon).", "ωB97X-D3(BJ) relaxations of a cation, with its vibrations, and its single points in four functionals and with spin–orbit coupling, in PySCF, 5 runs (1 to 7 atoms): 7 to 997 s each on 4 vCPUs (AMD EPYC, Intel Xeon).", "ωB97X-D3(BJ) relaxations of an anion, with its vibrations, and its single points in four functionals and with spin–orbit coupling, in PySCF, 5 runs (1 to 7 atoms): 10 to 1,860 s each on 4 vCPUs (AMD EPYC).", "search over shapes, conformers and spins, with the learned potential OrbMol-v2 (6 atoms): 34 s on 4 vCPUs (AMD EPYC).", "CCSD(T) in a quadruple-zeta basis, in PySCF, 6 runs (1 to 2 atoms): 5 to 10 s each on 4 vCPUs (AMD EPYC)."]}